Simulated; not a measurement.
{"formula": "Sr3Ga4O9", "space_group": "P-1", "property": "shifts of the vibrations at Γ with pressure", "method": {"name": "harmonic modes at Γ, from force constants by perturbation theory in r²SCAN, in cells with 2% less and more volume, with the shape and atoms relaxed", "program": "The DFT code, with our own scripts for the modes and their slopes", "known_error": "In our tests on 14 insulators without moments, half of 62 measured slopes, all under 10 cm⁻¹ per GPa, were met within 0.4, and nine in ten within 1.1."}, "notes": ["A Grüneisen parameter is −d ln ν/d ln V, and a slope is that times the frequency over the bulk modulus, both at zero pressure and 0 K.", "In our tests, two codes' Grüneisen parameters differed by up to 0.15 for lines above 170 cm⁻¹, and mostly by up to 0.4 for those from 90 to 150, and none under 90 was compared. For a line near 90 cm⁻¹ that pressure softens fast, they were −5.9 and −4.4.", "Polar modes are taken at their transverse frequencies.", "The cell's angles change too, so the axes' changes needn't add up to the volume's.", "The remaining notes are on the crystal's structure and ground state.", "The gap in r²SCAN is typically 20 to 30% too narrow, by our tests."], "values": {"highest_mode_slope_cm-1_per_GPa": 5.8, "highest_mode_gruneisen_parameter": 0.62, "least_gruneisen_parameter_of_modes_from_50_cm-1": -0.9, "modes": [{"frequency_cm-1": 62, "symmetry": "Ag", "allowed_in": "Raman", "gruneisen_parameter": -0.1, "slope_cm-1_per_GPa": -0.1, "kinetic_energy_and_motion": "Sr 49%, Ga 30%, O 21%"}, {"frequency_cm-1": 74, "symmetry": "Ag", "allowed_in": "Raman", "gruneisen_parameter": 0.7, "slope_cm-1_per_GPa": 0.7, "kinetic_energy_and_motion": "Sr 45%, O 34%, Ga 21%"}, {"frequency_cm-1": 78, "symmetry": "Ag", "allowed_in": "Raman", "gruneisen_parameter": 1.3, "slope_cm-1_per_GPa": 1.2, "kinetic_energy_and_motion": "Sr 61%, Ga 23%, O 16%"}, {"frequency_cm-1": 79, "symmetry": "Au", "allowed_in": "infrared", "gruneisen_parameter": -0.4, "slope_cm-1_per_GPa": -0.4, "kinetic_energy_and_motion": "Sr 59%, O 32%"}, {"frequency_cm-1": 85, "symmetry": "Ag", "allowed_in": "Raman", "gruneisen_parameter": 0.3, "slope_cm-1_per_GPa": 0.3, "kinetic_energy_and_motion": "Sr 46%, Ga 31%, O 23%"}, {"frequency_cm-1": 87, "symmetry": "Au", "allowed_in": "infrared", "gruneisen_parameter": -0.9, "slope_cm-1_per_GPa": -1.0, "kinetic_energy_and_motion": "Ga 38%, Sr 35%, O 28%"}, {"frequency_cm-1": 90, "symmetry": "Ag", "allowed_in": "Raman", "gruneisen_parameter": 0.4, "slope_cm-1_per_GPa": 0.5, "kinetic_energy_and_motion": "Sr 43%, Ga 32%, O 25%"}, {"frequency_cm-1": 92, "symmetry": "Au", "allowed_in": "infrared", "gruneisen_parameter": 1.6, "slope_cm-1_per_GPa": 1.9, "kinetic_energy_and_motion": "Sr 58%, O 29%"}, {"frequency_cm-1": 99, "symmetry": "Au", "allowed_in": "infrared", "gruneisen_parameter": 1.9, "slope_cm-1_per_GPa": 2.3, "kinetic_energy_and_motion": "Sr 63%, O 20%, Ga 17%"}, {"frequency_cm-1": 105, "symmetry": "Ag", "allowed_in": "Raman", "gruneisen_parameter": 0.9, "slope_cm-1_per_GPa": 1.1, "kinetic_energy_and_motion": "Sr 55%, Ga 28%, O 17%"}, {"frequency_cm-1": 112, "symmetry": "Ag", "allowed_in": "Raman", "gruneisen_parameter": 1.0, "slope_cm-1_per_GPa": 1.3, "kinetic_energy_and_motion": "Sr 52%, Ga 26%, O 22%"}, {"frequency_cm-1": 117, "symmetry": "Au", "allowed_in": "infrared", "gruneisen_parameter": 0.9, "slope_cm-1_per_GPa": 1.4, "kinetic_energy_and_motion": "Sr 54%, Ga 30%, O 16%"}, {"frequency_cm-1": 119, "symmetry": "Ag", "allowed_in": "Raman", "gruneisen_parameter": 0.6, "slope_cm-1_per_GPa": 0.9, "kinetic_energy_and_motion": "Sr 65%, Ga 27%"}, {"frequency_cm-1": 119, "symmetry": "Au", "allowed_in": "infrared", "gruneisen_parameter": 1.4, "slope_cm-1_per_GPa": 2.0, "kinetic_energy_and_motion": "Sr 64%, Ga 23%"}, {"frequency_cm-1": 123, "symmetry": "Ag", "allowed_in": "Raman", "gruneisen_parameter": 1.0, "slope_cm-1_per_GPa": 1.6, "kinetic_energy_and_motion": "Sr 55%, Ga 31%"}, {"frequency_cm-1": 125, "symmetry": "Ag", "allowed_in": "Raman", "gruneisen_parameter": 0.8, "slope_cm-1_per_GPa": 1.2, "kinetic_energy_and_motion": "Sr 49%, Ga 34%, O 17%"}, {"frequency_cm-1": 125, "symmetry": "Au", "allowed_in": "infrared", "gruneisen_parameter": 1.3, "slope_cm-1_per_GPa": 2.1, "kinetic_energy_and_motion": "Sr 54%, O 23%, Ga 23%"}, {"frequency_cm-1": 130, "symmetry": "Au", "allowed_in": "infrared", "gruneisen_parameter": 0.8, "slope_cm-1_per_GPa": 1.2, "kinetic_energy_and_motion": "Sr 54%, Ga 33%"}, {"frequency_cm-1": 130, "symmetry": "Ag", "allowed_in": "Raman", "gruneisen_parameter": 0.6, "slope_cm-1_per_GPa": 0.9, "kinetic_energy_and_motion": "Ga 52%, Sr 36%"}, {"frequency_cm-1": 137, "symmetry": "Au", "allowed_in": "infrared", "gruneisen_parameter": 1.2, "slope_cm-1_per_GPa": 2.1, "kinetic_energy_and_motion": "Sr 49%, Ga 31%, O 20%"}, {"frequency_cm-1": 138, "symmetry": "Ag", "allowed_in": "Raman", "gruneisen_parameter": 0.8, "slope_cm-1_per_GPa": 1.4, "kinetic_energy_and_motion": "Sr 65%, Ga 24%"}, {"frequency_cm-1": 146, "symmetry": "Ag", "allowed_in": "Raman", "gruneisen_parameter": 0.1, "slope_cm-1_per_GPa": 0.1, "kinetic_energy_and_motion": "Ga 66%, Sr 18%, O 16%"}, {"frequency_cm-1": 154, "symmetry": "Ag", "allowed_in": "Raman", "gruneisen_parameter": 2.0, "slope_cm-1_per_GPa": 3.8, "kinetic_energy_and_motion": "Sr 37%, Ga 32%, O 31%"}, {"frequency_cm-1": 162, "symmetry": "Au", "allowed_in": "infrared", "gruneisen_parameter": 1.5, "slope_cm-1_per_GPa": 3.0, "kinetic_energy_and_motion": "Sr 57%, Ga 24%, O 18%"}, {"frequency_cm-1": 166, "symmetry": "Au", "allowed_in": "infrared", "gruneisen_parameter": 0.6, "slope_cm-1_per_GPa": 1.2, "kinetic_energy_and_motion": "Sr 42%, Ga 37%, O 21%"}, {"frequency_cm-1": 173, "symmetry": "Au", "allowed_in": "infrared", "gruneisen_parameter": 1.05, "slope_cm-1_per_GPa": 2.2, "kinetic_energy_and_motion": "Ga 47%, Sr 31%, O 22%"}, {"frequency_cm-1": 174, "symmetry": "Ag", "allowed_in": "Raman", "gruneisen_parameter": 1.43, "slope_cm-1_per_GPa": 3.1, "kinetic_energy_and_motion": "O 38%, Ga 31%, Sr 31%"}, {"frequency_cm-1": 175, "symmetry": "Ag", "allowed_in": "Raman", "gruneisen_parameter": 1.78, "slope_cm-1_per_GPa": 3.9, "kinetic_energy_and_motion": "O 44%, Ga 30%, Sr 27%"}, {"frequency_cm-1": 181, "symmetry": "Au", "allowed_in": "infrared", "gruneisen_parameter": 1.09, "slope_cm-1_per_GPa": 2.5, "kinetic_energy_and_motion": "Ga 46%, Sr 29%, O 24%"}, {"frequency_cm-1": 187, "symmetry": "Ag", "allowed_in": "Raman", "gruneisen_parameter": 0.94, "slope_cm-1_per_GPa": 2.2, "kinetic_energy_and_motion": "O 44%, Ga 35%, Sr 21%"}, {"frequency_cm-1": 193, "symmetry": "Au", "allowed_in": "infrared", "gruneisen_parameter": 0.73, "slope_cm-1_per_GPa": 1.8, "kinetic_energy_and_motion": "Ga 46%, O 30%, Sr 24%"}, {"frequency_cm-1": 195, "symmetry": "Ag", "allowed_in": "Raman", "gruneisen_parameter": 0.48, "slope_cm-1_per_GPa": 1.2, "kinetic_energy_and_motion": "Ga 44%, O 36%, Sr 20%"}, {"frequency_cm-1": 197, "symmetry": "Ag", "allowed_in": "Raman", "gruneisen_parameter": 1.12, "slope_cm-1_per_GPa": 2.8, "kinetic_energy_and_motion": "Ga 49%, O 26%, Sr 26%"}, {"frequency_cm-1": 201, "symmetry": "Au", "allowed_in": "infrared", "gruneisen_parameter": 1.16, "slope_cm-1_per_GPa": 2.9, "kinetic_energy_and_motion": "O 45%, Ga 36%, Sr 18%"}, {"frequency_cm-1": 213, "symmetry": "Au", "allowed_in": "infrared", "gruneisen_parameter": 0.79, "slope_cm-1_per_GPa": 2.1, "kinetic_energy_and_motion": "Ga 49%, O 44%"}, {"frequency_cm-1": 218, "symmetry": "Ag", "allowed_in": "Raman", "gruneisen_parameter": 1.28, "slope_cm-1_per_GPa": 3.5, "kinetic_energy_and_motion": "O 45%, Ga 43%"}, {"frequency_cm-1": 220, "symmetry": "Au", "allowed_in": "infrared", "gruneisen_parameter": 0.66, "slope_cm-1_per_GPa": 1.8, "kinetic_energy_and_motion": "O 52%, Ga 39%"}, {"frequency_cm-1": 225, "symmetry": "Ag", "allowed_in": "Raman", "gruneisen_parameter": 1.21, "slope_cm-1_per_GPa": 3.4, "kinetic_energy_and_motion": "Ga 44%, O 29%, Sr 27%"}, {"frequency_cm-1": 227, "symmetry": "Au", "allowed_in": "infrared", "gruneisen_parameter": 0.85, "slope_cm-1_per_GPa": 2.4, "kinetic_energy_and_motion": "Ga 58%, O 25%, Sr 17%"}, {"frequency_cm-1": 229, "symmetry": "Au", "allowed_in": "infrared", "gruneisen_parameter": 0.91, "slope_cm-1_per_GPa": 2.6, "kinetic_energy_and_motion": "O 69%, Ga 23%"}, {"frequency_cm-1": 238, "symmetry": "Ag", "allowed_in": "Raman", "gruneisen_parameter": -0.03, "slope_cm-1_per_GPa": -0.1, "kinetic_energy_and_motion": "O 66%, Ga 27%"}, {"frequency_cm-1": 244, "symmetry": "Au", "allowed_in": "infrared", "gruneisen_parameter": 0.49, "slope_cm-1_per_GPa": 1.5, "kinetic_energy_and_motion": "O 55%, Ga 31%"}, {"frequency_cm-1": 251, "symmetry": "Ag", "allowed_in": "Raman", "gruneisen_parameter": 0.89, "slope_cm-1_per_GPa": 2.8, "kinetic_energy_and_motion": "O 63%, Ga 31%"}, {"frequency_cm-1": 258, "symmetry": "Ag", "allowed_in": "Raman", "gruneisen_parameter": 0.72, "slope_cm-1_per_GPa": 2.3, "kinetic_energy_and_motion": "O 45%, Ga 36%, Sr 19%"}, {"frequency_cm-1": 261, "symmetry": "Au", "allowed_in": "infrared", "gruneisen_parameter": 0.5, "slope_cm-1_per_GPa": 1.6, "kinetic_energy_and_motion": "O 67%, Ga 25%"}, {"frequency_cm-1": 270, "symmetry": "Ag", "allowed_in": "Raman", "gruneisen_parameter": 0.78, "slope_cm-1_per_GPa": 2.6, "kinetic_energy_and_motion": "O 71%, Ga 19%"}, {"frequency_cm-1": 272, "symmetry": "Au", "allowed_in": "infrared", "gruneisen_parameter": 0.64, "slope_cm-1_per_GPa": 2.2, "kinetic_energy_and_motion": "O 49%, Ga 46%"}, {"frequency_cm-1": 277, "symmetry": "Au", "allowed_in": "infrared", "gruneisen_parameter": 0.74, "slope_cm-1_per_GPa": 2.6, "kinetic_energy_and_motion": "Ga 55%, O 37%"}, {"frequency_cm-1": 281, "symmetry": "Ag", "allowed_in": "Raman", "gruneisen_parameter": 1.04, "slope_cm-1_per_GPa": 3.6, "kinetic_energy_and_motion": "O 49%, Ga 45%"}, {"frequency_cm-1": 293, "symmetry": "Au", "allowed_in": "infrared", "gruneisen_parameter": 0.64, "slope_cm-1_per_GPa": 2.4, "kinetic_energy_and_motion": "O 75%, Ga 22%"}, {"frequency_cm-1": 297, "symmetry": "Ag", "allowed_in": "Raman", "gruneisen_parameter": 1.07, "slope_cm-1_per_GPa": 4.0, "kinetic_energy_and_motion": "O 87%"}, {"frequency_cm-1": 299, "symmetry": "Au", "allowed_in": "infrared", "gruneisen_parameter": 1.18, "slope_cm-1_per_GPa": 4.4, "kinetic_energy_and_motion": "O 90%"}, {"frequency_cm-1": 306, "symmetry": "Au", "allowed_in": "infrared", "gruneisen_parameter": 0.85, "slope_cm-1_per_GPa": 3.2, "kinetic_energy_and_motion": "O 77%, Ga 20%"}, {"frequency_cm-1": 314, "symmetry": "Ag", "allowed_in": "Raman", "gruneisen_parameter": 0.85, "slope_cm-1_per_GPa": 3.3, "kinetic_energy_and_motion": "O 80%, Ga 18%"}, {"frequency_cm-1": 333, "symmetry": "Ag", "allowed_in": "Raman", "gruneisen_parameter": 1.15, "slope_cm-1_per_GPa": 4.8, "kinetic_energy_and_motion": "O 85%"}, {"frequency_cm-1": 337, "symmetry": "Au", "allowed_in": "infrared", "gruneisen_parameter": 0.87, "slope_cm-1_per_GPa": 3.7, "kinetic_energy_and_motion": "O 78%, Ga 19%"}, {"frequency_cm-1": 338, "symmetry": "Ag", "allowed_in": "Raman", "gruneisen_parameter": 0.5, "slope_cm-1_per_GPa": 2.1, "kinetic_energy_and_motion": "O 70%, Ga 27%"}, {"frequency_cm-1": 353, "symmetry": "Au", "allowed_in": "infrared", "gruneisen_parameter": 0.89, "slope_cm-1_per_GPa": 3.9, "kinetic_energy_and_motion": "O 88%"}, {"frequency_cm-1": 381, "symmetry": "Ag", "allowed_in": "Raman", "gruneisen_parameter": 0.73, "slope_cm-1_per_GPa": 3.5, "kinetic_energy_and_motion": "O 86%"}, {"frequency_cm-1": 386, "symmetry": "Au", "allowed_in": "infrared", "gruneisen_parameter": 1.04, "slope_cm-1_per_GPa": 5.0, "kinetic_energy_and_motion": "O 91%"}, {"frequency_cm-1": 398, "symmetry": "Ag", "allowed_in": "Raman", "gruneisen_parameter": 0.93, "slope_cm-1_per_GPa": 4.6, "kinetic_energy_and_motion": "O 84%"}, {"frequency_cm-1": 453, "symmetry": "Ag", "allowed_in": "Raman", "gruneisen_parameter": 0.74, "slope_cm-1_per_GPa": 4.2, "kinetic_energy_and_motion": "O 80%, Ga 20%; stretches Ga–O"}, {"frequency_cm-1": 456, "symmetry": "Au", "allowed_in": "infrared", "gruneisen_parameter": 0.73, "slope_cm-1_per_GPa": 4.2, "kinetic_energy_and_motion": "O 79%, Ga 21%; stretches Ga–O"}, {"frequency_cm-1": 466, "symmetry": "Au", "allowed_in": "infrared", "gruneisen_parameter": 0.77, "slope_cm-1_per_GPa": 4.5, "kinetic_energy_and_motion": "O 84%, Ga 16%"}, {"frequency_cm-1": 469, "symmetry": "Ag", "allowed_in": "Raman", "gruneisen_parameter": 0.72, "slope_cm-1_per_GPa": 4.2, "kinetic_energy_and_motion": "O 81%, Ga 19%"}, {"frequency_cm-1": 493, "symmetry": "Au", "allowed_in": "infrared", "gruneisen_parameter": 0.72, "slope_cm-1_per_GPa": 4.4, "kinetic_energy_and_motion": "O 79%, Ga 21%; stretches Ga–O"}, {"frequency_cm-1": 498, "symmetry": "Au", "allowed_in": "infrared", "gruneisen_parameter": 0.89, "slope_cm-1_per_GPa": 5.5, "kinetic_energy_and_motion": "O 82%, Ga 18%; stretches Ga–O"}, {"frequency_cm-1": 509, "symmetry": "Ag", "allowed_in": "Raman", "gruneisen_parameter": 0.58, "slope_cm-1_per_GPa": 3.7, "kinetic_energy_and_motion": "O 80%, Ga 20%; stretches Ga–O"}, {"frequency_cm-1": 514, "symmetry": "Ag", "allowed_in": "Raman", "gruneisen_parameter": 0.87, "slope_cm-1_per_GPa": 5.5, "kinetic_energy_and_motion": "O 83%, Ga 17%; stretches Ga–O"}, {"frequency_cm-1": 515, "symmetry": "Au", "allowed_in": "infrared", "gruneisen_parameter": 1.01, "slope_cm-1_per_GPa": 6.5, "kinetic_energy_and_motion": "O 86%; stretches Ga–O"}, {"frequency_cm-1": 532, "symmetry": "Au", "allowed_in": "infrared", "gruneisen_parameter": 0.75, "slope_cm-1_per_GPa": 5.0, "kinetic_energy_and_motion": "O 83%, Ga 17%; stretches Ga–O"}, {"frequency_cm-1": 533, "symmetry": "Ag", "allowed_in": "Raman", "gruneisen_parameter": 0.78, "slope_cm-1_per_GPa": 5.2, "kinetic_energy_and_motion": "O 84%, Ga 16%; stretches Ga–O"}, {"frequency_cm-1": 545, "symmetry": "Ag", "allowed_in": "Raman", "gruneisen_parameter": 0.88, "slope_cm-1_per_GPa": 6.0, "kinetic_energy_and_motion": "O 85%; stretches Ga–O"}, {"frequency_cm-1": 562, "symmetry": "Ag", "allowed_in": "Raman", "gruneisen_parameter": 0.82, "slope_cm-1_per_GPa": 5.8, "kinetic_energy_and_motion": "O 84%, Ga 16%; stretches Ga–O"}, {"frequency_cm-1": 570, "symmetry": "Au", "allowed_in": "infrared", "gruneisen_parameter": 0.87, "slope_cm-1_per_GPa": 6.2, "kinetic_energy_and_motion": "O 86%; stretches Ga–O"}, {"frequency_cm-1": 596, "symmetry": "Au", "allowed_in": "infrared", "gruneisen_parameter": 0.88, "slope_cm-1_per_GPa": 6.5, "kinetic_energy_and_motion": "O 89%; stretches Ga–O"}, {"frequency_cm-1": 599, "symmetry": "Ag", "allowed_in": "Raman", "gruneisen_parameter": 0.95, "slope_cm-1_per_GPa": 7.1, "kinetic_energy_and_motion": "O 90%; stretches Ga–O"}, {"frequency_cm-1": 627, "symmetry": "Ag", "allowed_in": "Raman", "gruneisen_parameter": 0.69, "slope_cm-1_per_GPa": 5.4, "kinetic_energy_and_motion": "O 88%; stretches Ga–O"}, {"frequency_cm-1": 629, "symmetry": "Au", "allowed_in": "infrared", "gruneisen_parameter": 0.67, "slope_cm-1_per_GPa": 5.2, "kinetic_energy_and_motion": "O 86%; stretches Ga–O"}, {"frequency_cm-1": 633, "symmetry": "Ag", "allowed_in": "Raman", "gruneisen_parameter": 0.66, "slope_cm-1_per_GPa": 5.2, "kinetic_energy_and_motion": "O 87%; stretches Ga–O"}, {"frequency_cm-1": 637, "symmetry": "Au", "allowed_in": "infrared", "gruneisen_parameter": 0.73, "slope_cm-1_per_GPa": 5.8, "kinetic_energy_and_motion": "O 87%; stretches Ga–O"}, {"frequency_cm-1": 649, "symmetry": "Ag", "allowed_in": "Raman", "gruneisen_parameter": 0.6, "slope_cm-1_per_GPa": 4.9, "kinetic_energy_and_motion": "O 88%; stretches Ga–O"}, {"frequency_cm-1": 652, "symmetry": "Au", "allowed_in": "infrared", "gruneisen_parameter": 0.57, "slope_cm-1_per_GPa": 4.7, "kinetic_energy_and_motion": "O 84%, Ga 16%; stretches Ga–O"}, {"frequency_cm-1": 658, "symmetry": "Ag", "allowed_in": "Raman", "gruneisen_parameter": 0.65, "slope_cm-1_per_GPa": 5.3, "kinetic_energy_and_motion": "O 88%; stretches Ga–O"}, {"frequency_cm-1": 673, "symmetry": "Ag", "allowed_in": "Raman", "gruneisen_parameter": 0.78, "slope_cm-1_per_GPa": 6.5, "kinetic_energy_and_motion": "O 89%; stretches Ga–O"}, {"frequency_cm-1": 675, "symmetry": "Au", "allowed_in": "infrared", "gruneisen_parameter": 0.73, "slope_cm-1_per_GPa": 6.1, "kinetic_energy_and_motion": "O 88%; stretches Ga–O"}, {"frequency_cm-1": 705, "symmetry": "Au", "allowed_in": "infrared", "gruneisen_parameter": 0.49, "slope_cm-1_per_GPa": 4.3, "kinetic_energy_and_motion": "O 93%; stretches Ga–O"}, {"frequency_cm-1": 708, "symmetry": "Au", "allowed_in": "infrared", "gruneisen_parameter": 0.58, "slope_cm-1_per_GPa": 5.1, "kinetic_energy_and_motion": "O 93%; stretches Ga–O"}, {"frequency_cm-1": 712, "symmetry": "Ag", "allowed_in": "Raman", "gruneisen_parameter": 0.53, "slope_cm-1_per_GPa": 4.7, "kinetic_energy_and_motion": "O 91%; stretches Ga–O"}, {"frequency_cm-1": 750, "symmetry": "Au", "allowed_in": "infrared", "gruneisen_parameter": 0.7, "slope_cm-1_per_GPa": 6.5, "kinetic_energy_and_motion": "O 93%; stretches Ga–O"}, {"frequency_cm-1": 751, "symmetry": "Ag", "allowed_in": "Raman", "gruneisen_parameter": 0.72, "slope_cm-1_per_GPa": 6.7, "kinetic_energy_and_motion": "O 94%; stretches Ga–O"}, {"frequency_cm-1": 755, "symmetry": "Au", "allowed_in": "infrared", "gruneisen_parameter": 0.67, "slope_cm-1_per_GPa": 6.3, "kinetic_energy_and_motion": "O 94%; stretches Ga–O"}, {"frequency_cm-1": 755, "symmetry": "Ag", "allowed_in": "Raman", "gruneisen_parameter": 0.62, "slope_cm-1_per_GPa": 5.8, "kinetic_energy_and_motion": "O 95%; stretches Ga–O"}], "bulk_modulus_GPa": 80, "percent_change_of_axes_for_1_percent_of_volume": {"a": 0.38, "b": 0.31, "c": 0.31}}, "structure": {"cell": {"a": 6.752, "b": 8.037, "c": 9.721, "alpha": 85.1, "beta": 72.56, "gamma": 74.36}, "sites": [["Sr", "2i", 0.0587, 0.0521, 0.1889], ["Sr", "2i", 0.1855, 0.5684, 0.177], ["Sr", "2i", 0.3132, 0.2148, 0.4605], ["Ga", "2i", 0.2511, 0.7496, 0.4434], ["Ga", "2i", 0.3355, 0.5515, 0.7336], ["Ga", "2i", 0.3906, 0.1709, 0.8006], ["Ga", "2i", 0.4388, 0.8055, 0.919], ["O", "2i", 0.0195, 0.8168, 0.3761], ["O", "2i", 0.206, 0.3734, 0.7632], ["O", "2i", 0.2171, 0.7409, 0.6383], ["O", "2i", 0.2425, 0.0155, 0.8984], ["O", "2i", 0.292, 0.2423, 0.2027], ["O", "2i", 0.3016, 0.6359, 0.9123], ["O", "2i", 0.377, 0.5223, 0.371], ["O", "2i", 0.4104, 0.801, 0.1143], ["O", "2i", 0.4368, 0.8973, 0.3849]], "relaxed_in": "r²SCAN", "starting_structure": "a calculated one from the Materials Project"}, "ground_state": {"method": "r²SCAN", "program": "dft", "energy_above_hull_meV_per_atom": 0, "magnetic_order": "none"}, "notes_on_the_results": {"notes": ["A separate calculation of its harmonic spectrum, by frozen waves, found no imaginary mode at its own wavevectors."]}, "run_times": {"this_property": ["r²SCAN relaxation in a fixed cell, 11 runs (32 atoms, 90 k-points): from 39 s (3 steps) to 75 s (5 steps) on 16 vCPUs (AMD EPYC), summing to 10 min.", "r²SCAN DFPT Γ-point phonons with their ground state, 3 runs (32 atoms, 24 k-points): 79 to 93 s each on 16 vCPUs (AMD EPYC), summing to 4.4 min.", "Together these used 3.9 vCPU-hours."]}}